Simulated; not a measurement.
{"property": "migration barrier, by several methods", "host": "SiC", "host_structure": "3C", "defect": "interstitial W", "charge": 1, "unpaired_electrons": 1, "definition": "The highest point of the lowest path that was found on which the guest can travel without end in at least one direction, counted from the defect's lowest form (a form is a relaxed local minimum), at a fixed charge and spin. As for diffusion in equilibrium, the path needn't pass through that form, though a guest that starts there has to get out of it first. The guest may take a host atom's site while that atom stays beside it (within 3.3 Å for the lowest form, unless the path has a lower one, and about 4.7 Å on the way, or 0.3 Å more in the larger cell). It leaves out the energy to form the defect, and any trapping at others. That path is r²SCAN's, for travel in all three dimensions. A rough first look in r²SCAN tried the charges +4, +3, +2, +1 and 0. This one was taken as the lowest of those over part of the gap. It needn't be the stable one at a given Fermi level.", "in_every_method": "The structures are r²SCAN's, in fixed supercells on the host's r²SCAN lattice, and the other methods' values are at those. A method shares the doubts of those that it builds on. There is no zero-point, thermal or spin–orbit term, and the two functionals have no added dispersion term. The number of unpaired electrons is held. A charged cell has a uniform background, and no correction, which would nearly cancel in a barrier.", "check_against_measurements": "Only the two functionals were set against measurements of anything like this defect. The search can miss a lower form or path, which no later method would mend, and a measured barrier can include trapping or be along a harder direction.", "methods": [{"method": "r²SCAN", "program": "dft", "how": "Plane-wave PAW DFT, on the host's r²SCAN lattice, with the supercell fixed and all atoms free. Forms were relaxed from many starts and joined by climbing-image elastic bands, in r²SCAN at 420 eV, in 128 sites with one mean-value k-point. The search then went on from its low forms and hops in 250 sites with one mean-value k-point. In all it took 129 relaxations and 95 bands in r²SCAN. r²SCAN's barrier is from single points on the deciding structures, at 520 eV with 2×2×2 k-points. Those runs were made earlier, and aren't among the times below.", "known_error": "It missed 10 loosely measured barriers of interstitials, most in nitrides, by 0.43 eV on average (at worst 1.15 too low).", "barrier_eV": 1.46}, {"method": "HSE06", "program": "dft", "how": "r²SCAN's value, plus the change from r²SCAN to HSE06 in self-consistent single points, in 128 sites at 520 eV with one mean-value k-point.", "known_error": "With its own structures it did about as well as r²SCAN on those.", "barrier_eV": 1.62}, {"method": "RPA+ on r²SCAN's orbitals", "program": "dft", "how": "r²SCAN's value, plus the change from r²SCAN to exact exchange with random-phase correlation and a local short-range correction, evaluated once on r²SCAN's orbitals. That is for the whole cell of 128 sites at 500 eV, without the cores' correlation, at the one k-point (½, ½, 0).", "known_error": "It wasn't checked on this sort of defect, and was no nearer than r²SCAN to other guests' measured barriers. Another k-point moved its change by up to 0.24 eV in a test with a small gap, and by 0.03 or less in four others.", "doubts": ["Some of these results are doubtful; see the notes after them."], "barrier_eV": 1.57, "each_run_with_its_scf": ["38.4 minutes on 32 vCPUs, with 31 GiB", "39.6 minutes on 32 vCPUs, with 31 GiB"], "notes_on_the_results": {"doubts": ["r²SCAN's own value at that k-point differs by 0.40 eV from that with the cell's usual sampling, so the defect's levels disperse or its state differs."]}}, {"method": "RPA+ on HSE06's orbitals", "program": "dft", "how": "HSE06's value, plus the change from HSE06 to exact exchange with random-phase correlation and a local short-range correction, evaluated once on HSE06's orbitals. That is for the whole cell of 128 sites at 500 eV, without the cores' correlation, at the one k-point (½, ½, 0).", "known_error": "It wasn't checked on this sort of defect, and was no nearer than r²SCAN to other guests' measured barriers. Other k-points moved its change by up to 0.05 eV in five hops in Si and Ge.", "doubts": ["Some of these results are doubtful; see the notes after them."], "barrier_eV": 1.61, "each_run_with_its_scf": ["49.0 minutes on 60 vCPUs, with 50 GiB", "46.7 minutes on 60 vCPUs, with 50 GiB"], "notes_on_the_results": {"doubts": ["HSE06's own value at that k-point differs by 0.38 eV from that with the cell's usual sampling, so the defect's levels disperse or its state differs."]}}, {"method": "CCSD(T) embedded in RPA+", "program": "dft", "how": "The value in RPA+ on HSE06's orbitals, plus the change when coupled cluster with singles, doubles and perturbative triples replaces it for 45 electrons on and around 1 W, 1 Si and 4 C, in the same cell and at the same k-point. It keeps about 8 to 11 virtual natural orbitals for each occupied one, with an MP2 correction for more. The rest of the crystal stays in RPA+.", "known_error": "It wasn't checked on this sort of defect, and was no nearer than r²SCAN to other guests' measured barriers. A larger region or more virtual orbitals moved it by up to 0.03 eV in five simple closed-shell hops.", "doubts": ["Some of these results are doubtful; see the notes after them."], "barrier_eV": 1.65, "each_run_with_its_scf_and_rpa": ["134.6 minutes on 60 vCPUs, with 53 GiB", "53.1 minutes on 60 vCPUs, with 53 GiB"], "notes_on_the_results": {"doubts": ["The program warned of embedding_orbital_count_uncertain, as given below."]}}], "warnings_in_those_runs": {"correlation_precision": "With these settings, the correlated method runs partly below double precision.", "embedding_orbital_count_uncertain": "The ccsd_t region doesn't have a well-defined number of occupied orbitals, so its energy can jump between runs."}, "structures": {"about": "r²SCAN's places in the smaller cell, in Å, of the atoms near the change, at the minimum and then at the saddle, where like atoms are paired by nearness. The saddle needn't lie beside the minimum, so the arrows needn't show a single hop, and an atom's periodic image may be nearer to the guest than the place that is shown. A star marks CCSD(T)'s region.", "unit_cell_ang": [[4.356, 0.0, 0.0], [0.0, 4.356, 0.0], [0.0, 0.0, 4.356]], "supercell_ang": [[0.0, 8.713, 8.713], [8.713, 0.0, 8.713], [8.713, 8.713, 0.0]], "atoms": ["W* 0.00 0.00 0.00 → 0.81 0.38 1.21", "Si* 0.37 -0.48 2.20 → 0.08 -0.35 3.07", "C* -0.94 -1.41 3.06 → -1.14 -1.57 3.26", "C* -1.35 0.91 0.81 → -1.04 0.98 0.62", "C* 1.31 0.84 3.05 → 1.43 1.00 3.22", "C* 1.38 -1.47 0.83 → 1.41 -1.47 0.62", "C -0.92 -1.38 -1.42 → -0.93 -1.35 -1.38", "C 1.37 0.84 -1.49 → 1.25 0.82 -1.40", "Si 0.36 2.21 -0.49 → 0.10 2.03 -0.44", "Si -2.31 -0.32 -0.35 → -2.02 -0.25 -0.32", "Si 2.35 1.91 1.89 → 2.45 2.02 1.94", "Si 2.50 -0.26 -0.28 → 2.46 -0.32 -0.44", "Si 0.18 -2.48 4.11 → 0.14 -2.57 4.15", "Si -2.02 -0.26 4.09 → -2.14 -0.28 4.15", "Si 0.18 -2.55 -0.27 → 0.18 -2.45 -0.32", "C 1.26 -1.36 5.17 → 1.24 -1.34 5.14", "C -0.92 0.83 5.16 → -0.91 0.82 5.14", "Si 0.18 -0.25 -2.57 → 0.15 -0.27 -2.48", "Si 2.39 -0.27 4.11 → 2.46 -0.25 4.14", "Si 0.16 1.91 4.08 → 0.18 2.03 4.14", "C 3.48 0.84 0.82 → 3.43 0.81 0.81", "C 1.31 3.07 0.81 → 1.24 3.00 0.81", "Si 2.40 -2.48 1.93 → 2.35 -2.43 1.88", "Si -2.02 -2.44 1.90 → -2.03 -2.46 1.90", "Si 0.17 -0.26 6.25 → 0.17 -0.26 6.28", "Si -2.16 2.01 1.97 → -2.01 1.92 1.88", "C 1.27 -3.54 3.00 → 1.25 -3.52 2.98"]}, "run_times": ["r²SCAN single point, in the DFT code, 3 runs (129 atoms): 18 to 19 s each on 16 vCPUs (AMD EPYC).", "HSE06 single point, in the DFT code, 2 runs (129 atoms): 109 to 114 s each on 16 vCPUs (AMD EPYC).", "RPA+ single point on r²SCAN's orbitals, in the DFT code, 2 runs (129 atoms): 2,309 to 2,376 s each on 32 vCPUs (AMD EPYC).", "RPA+ single point on HSE06's orbitals, in the DFT code, with no result, 2 runs (129 atoms): 810 to 932 s each on 32 vCPUs (AMD EPYC).", "RPA+ single point on HSE06's orbitals, in the DFT code, 2 runs (129 atoms): 2,802 to 2,942 s each on 60 vCPUs (Intel Xeon).", "CCSD(T) within RPA+ single point on HSE06's orbitals, in the DFT code, with no result, 2 runs (129 atoms): 975 to 1,014 s each on 32 vCPUs (AMD EPYC).", "CCSD(T) within RPA+ single point on HSE06's orbitals, in the DFT code, 2 runs (129 atoms): 3,189 to 8,077 s each on 60 vCPUs (AMD EPYC, Intel Xeon)."]}